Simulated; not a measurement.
{"title": "Diffusion of K through Ti₃SiC₂, by Si vacancies", "series": ["Guests in Ti₃SiC₂, on the Si site", "K in conducting carbides, on a non-metal's site"], "method": "Plane-wave PAW DFT in our DFT code, in a neutral periodic cell of the ideal crystal, of fixed size, at 0 K, with no zero-point energy or spin–orbit coupling. The learned potential PET-OMat-S 1.0 proposed starting structures, and gives none of the values. r²SCAN relaxed them with quicker settings: a 2×2×2 k-mesh, a smearing of 0.2 eV, coarser grids, larger cores for a host's late metals, and plane waves that fade out around 390 eV. r²SCAN's energies are single points at those structures, on a 6×6×4 mesh (interpolated from a coarser one) with that cutoff at 390 eV and a search for lower electronic and magnetic states, and are extrapolated from a smearing of 0.1 eV to none. PBEsol, RPBE and optB86b-vdW gave single points on the coarse mesh, with spin only where r²SCAN has moments and with those structures stretched to each one's own lattice, and take r²SCAN's correction for the mesh.", "search": "The potential found 6 forms and tried 34 paths between them. r²SCAN then made 5 relaxations, screened the saddles that could matter by single points, and made 3 climbing-image elastic bands, from bent starts. No saddle's vibrations were calculated. The search allows one vacancy, within 6.1 Å of the guest, and at most one host atom on a wrong site, so it leaves out clusters of vacancies. This is diffusion through the perfect lattice, while in a real film grain boundaries are often much faster.", "definitions": "The migration barrier is the highest saddle of the lowest path found on which the guest can travel without end, over the defect's lowest form. The pair has to travel as a whole, so the vacancy must also get round the guest, or leave it and come back. A binding energy is positive where the two attract. The activation energies are the highest saddle over the lone guest on its site, with and without the cost of making the vacancy, and hold at low temperature while few guests are paired. But where a vacancy costs less than the binding energy, most guests on these sites are paired in equilibrium, so the one with equilibrium vacancies counts from the pair, and equals the migration barrier. Clusters aren't allowed for. A guest that prefers another sort of site has to pay that difference too. A removed host atom joins its own pure element (hexagonal close-packed Ti; diamond-cubic Si; diamond), so energies for different sites aren't for one equilibrium. A relaxation volume is by how much the defect would swell the crystal at a fixed shape (which the bulk modulus also assumes), and directions are on the conventional cell's three axes.", "known_errors": "Against measurements, the main method's activation energies with equilibrium vacancies, taken at a pure element's chemical potential or midway between the two and not at these records' narrower limits, were 51% off on average (2.25 eV, and at worst 101% too high, for Mo in MoSi₂) for 10 cases in TiC, ZrC, NbC, NiAl, MoSi₂, TiSi₂, CoSi₂ and TiN, and 9 were too high. That misses our mark for the values. The other functionals erred alike. The cell's size and the search's limits explain a part. The rest, which wasn't tested, is probably that real samples are off stoichiometry, and diffuse by clusters of defects or along boundaries. So diffusion in a real film may be many decades faster. The barrier wasn't checked apart from the other terms. In tests, a final mesh 1.6 times as dense moved 9 barriers by 0.01 eV on average (0.4% of their size, and 0.03 eV at most), and 21 vacancies' formation energies by 0.03 eV on average (1.4% of their size, and 0.13 eV at most). Cells of twice the size moved 14 barriers by 0.09 eV on average (3.0% of their size, and 0.39 eV at most), and 12 vacancies' formation energies by 0.07 eV on average (2.3% of their size, and 0.29 eV at most). VASP in our DFT code's place moved 7 barriers by 0.01 eV on average (0.3% of their size, and 0.02 eV at most), and 4 vacancies' formation energies by 0.01 eV on average (0.3% of their size, and 0.02 eV at most). The search can miss a lower path or form. Of 53 routes that a test searched again, twice as hard and with other potentials, 4 ended with a saddle or a resting form over 0.1 eV lower, and 2 with one that much higher, by up to 23% of the barrier. Binding energies are less sure in proportion. The denser mesh moved 7 of them by 0.03 eV on average (9% of their size, and 0.06 eV at most), and the larger cells moved 10 by 0.04 eV (10%, and 0.14 eV at most).", "host": {"name": "Ti₃SiC₂", "structure": "layered MAX phase", "space_group": "P6_3/mmc (194)", "r²SCAN lattice constants, Å": [3.067, 3.067, 17.681], "r²SCAN bulk modulus, GPa": 193, "supercell": "192 sites, at least 12.27 Å from their images", "formation energy, eV per atom": {"r²SCAN": -0.97, "PBEsol": -0.93, "RPBE": -0.86, "optB86b-vdW": -0.93}, "r²SCAN mean Bader charges, e": {"Ti": 1.62, "Si": -1.04, "C": -1.92}}, "values": {"migration barrier, eV": {"r²SCAN": 0.84, "PBEsol": 0.92, "RPBE": 0.82, "optB86b-vdW": 0.91}, "vacancy's formation energy, eV": {"against pure Si": {"r²SCAN": 2.04, "PBEsol": 2.48, "RPBE": 1.96, "optB86b-vdW": 2.3}}, "activation energy with equilibrium vacancies, eV": {"against pure Si": {"r²SCAN": 2.96, "PBEsol": 3.45, "RPBE": 2.83, "optB86b-vdW": 3.25}}, "binding energy of the lowest pair, eV": {"r²SCAN": -0.07, "PBEsol": -0.05, "RPBE": -0.05, "optB86b-vdW": -0.04}, "activation energy at a fixed concentration of vacancies, eV": {"r²SCAN": 0.92, "PBEsol": 0.97, "RPBE": 0.87, "optB86b-vdW": 0.95}, "r²SCAN binding energy of a pair 5.31 Å apart, eV": -0.07, "the path's highest hop that moves the guest": {"in which": "the guest moves 2.84 Å", "its top over the lowest pair, eV": {"r²SCAN": 0.54, "PBEsol": 0.46, "RPBE": 0.53, "optB86b-vdW": 0.55}}, "directions": "That barrier is for travel within the (0 0 1) plane or any equivalent. No way in all three dimensions was established. A vacancy that goes further than 6.1 Å from the guest wasn't tried, and might open more directions at that barrier.", "agreement": "r²SCAN, PBEsol, RPBE and optB86b-vdW put the migration barrier from 0.82 to 0.92 eV, a spread of 12% of r²SCAN's value."}, "rates": {"about": "Each is log₁₀ of a rate in s⁻¹, as ν exp(−E/kT) with that functional's energy. ν is 3.7 THz, the frequency in a sine-shaped well of the limiting hop's r²SCAN height, length and mass. That leaves out the entropy and the number of equivalent hops, which can add two or more decades, and an error of 0.1 eV is 0.75 decades at 400 °C.", "one pair's passages over the highest saddle": {"100 °C": {"r²SCAN": 1.2, "PBEsol": 0.1, "RPBE": 1.5, "optB86b-vdW": 0.3}, "400 °C": {"r²SCAN": 6.2, "PBEsol": 5.7, "RPBE": 6.4, "optB86b-vdW": 5.8}, "800 °C": {"r²SCAN": 8.6, "PBEsol": 8.2, "RPBE": 8.7, "optB86b-vdW": 8.3}}}, "the lowest form, in r²SCAN": {"form": "The guest is on a site of Si, 0.02 Å from its centre. Empty site: Si (5.3 Å from the guest).", "guest's nearest atoms' distances, Å": {"Ti": [2.81, 2.81, 2.83, 2.83, 2.83, 2.83], "Si": [3.12, 3.12, 3.13, 3.13, 3.17, 3.17], "C": [3.58, 3.58, 3.58, 3.58, 3.59, 3.59]}, "guest's Bader charge, e": 0.45, "guest's Bader volume, Å³": 15.0, "guest's moment, μB": 0.0, "relaxation volume, Å³": 11.6, "atoms around the guest (x y z from it, Å)": "Ti 0.00 -1.88 -2.10; Ti 0.00 -1.88 2.10; Ti -1.63 0.96 -2.10; Ti -1.63 0.96 2.10; Ti 1.64 0.96 -2.10; Ti 1.64 0.96 2.10; Si 3.11 0.17 0.00; Si -3.12 0.18 0.00; Si 1.70 2.63 0.00; Si -1.70 2.63 0.00; Si -1.45 -2.81 0.00; Si 1.45 -2.82 0.00"}, "the highest saddle, in r²SCAN": {"on a hop in which": "an atom of Si moves 3.14 Å", "that atom's nearest atoms' distances, Å": {"Si": [2.37], "Ti": [2.51, 2.51, 2.79, 2.79, 2.88, 2.88]}, "guest's nearest atoms' distances, Å": {"Ti": [2.77, 2.77, 2.84, 2.84, 2.9, 2.9], "Si": [3.05, 3.07, 3.17, 3.2, 3.21], "C": [3.51, 3.51, 3.6, 3.6]}, "guest's Bader charge, e": 0.45, "guest's Bader volume, Å³": 15.6, "guest's moment, μB": 0.04, "relaxation volume, Å³": 14.3, "atoms around the guest (x y z from it, Å)": "Ti -0.11 -1.76 -2.13; Ti -0.11 -1.76 2.13; Ti 1.56 1.07 -2.11; Ti 1.56 1.07 2.12; Ti -1.70 1.05 -2.10; Ti -1.70 1.05 2.10; Si -1.41 -2.71 0.00; Si 3.06 0.31 0.00; Si 1.61 2.74 0.00; Si -1.72 2.70 0.00; Si -3.20 0.21 0.00"}, "path": {"about": "Energies here are r²SCAN's with the quicker settings, over form A, which is the lowest with the final ones. These hops can be repeated without end, and each round advances the guest by 2.66 Å along [1 -1 0] on average.", "forms": {"A": {"energy, eV": 0.0, "form": "The guest is on a site of Si, 0.02 Å from its centre. Empty site: Si (5.3 Å from the guest)."}, "B": {"energy, eV": 0.2, "form": "The guest is on a site of Si, 0.12 Å from its centre. Empty site: Si (3.0 Å from the guest)."}, "C": {"energy, eV": 0.02, "form": "The guest is on a site of Si, 0.01 Å from its centre. Empty site: Si (5.3 Å from the guest)."}}, "hops": [{"from": "A", "to": "B", "in which": "an atom of Si moves 2.82 Å", "top, eV": 0.67}, {"from": "B", "to": "C", "in which": "an atom of Si moves 3.14 Å", "top, eV": 0.83}, {"from": "C", "to": "B", "in which": "an atom of Si moves 3.14 Å", "top, eV": 0.83}, {"from": "B", "to": "B", "in which": "the guest moves 2.84 Å", "top, eV": 0.56}, {"from": "B", "to": "A", "in which": "an atom of Si moves 2.82 Å", "top, eV": 0.67}]}, "run_times": ["r²SCAN relaxation of the perfect supercell, in our DFT code (192 atoms): 189 s on 16 vCPUs (AMD EPYC).", "r²SCAN single points at the full cutoff, on the fine mesh with a search for lower electronic states, and on the coarse mesh, in our DFT code, 2 runs (191 to 192 atoms): 1,131 to 1,144 s each on 32 vCPUs (AMD EPYC, Intel Xeon).", "single points in PBEsol, RPBE, optB86b-vdW, in our DFT code, 2 runs (191 to 192 atoms): 349 to 435 s each on 8 vCPUs (AMD EPYC, Intel Xeon).", "relaxations of a reference crystal or molecule in each functional, in our DFT code, 10 runs (2 to 12 atoms): 4 to 38 s each on 8 vCPUs (AMD EPYC).", "a search for forms and paths with the learned potential PET-OMat-S 1.0, which only proposes structures (191 atoms): 445 s on 8 vCPUs (Intel Xeon).", "a stretch of the search for the lowest path, which is many r²SCAN relaxations and elastic bands, in our DFT code (191 atoms): 135 s on one H100.", "r²SCAN single points at the full cutoff, on the fine mesh with a search for lower electronic states, and on the coarse mesh, in our DFT code, 6 runs (191 to 192 atoms): 53 to 163 s each on one H100.", "single points in PBEsol, RPBE, optB86b-vdW, in our DFT code, 2 runs (191 to 192 atoms): 13 to 89 s each on one H100.", "a search for single sites' forms with the learned potential PET-OMat-S 1.0, which only proposes structures, 2 runs (191 to 192 atoms): 83 to 1,335 s each on 4 vCPUs (AMD EPYC).", "r²SCAN relaxations of one site, in our DFT code, 2 runs (191 to 192 atoms): 210 to 276 s each on 8 vCPUs (AMD EPYC, AMD EPYC 9755)."]}